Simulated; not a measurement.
{"formula": "VFePt2", "space_group": "P4/mmm", "property": "orbital make-up of the electronic states", "method": {"name": "r²SCAN, with Löwdin's projections of the states", "program": "our DFT code", "known_error": "In our tests on 61 crystals, our DFT code and VASP agreed within 0.05 eV on a centre and 1 point on a share nine times in ten, but another choice of orbitals often changes a share by 10 to 60% of itself, and typically moves a centre by 0.1 eV, or by 0.3 for an early metal's d and 0.7 for a metal's p."}, "notes": ["Our DFT code projects the states on free atoms' orbitals, made orthogonal by Löwdin's method, and our own script averages over energy, so counts and shares are approximate.", "A shell's centre is the mean energy of the middle 80% of its filled states, over all its element's atoms, and its marks are the means around their 10% and 90% points. Its count includes its share of the bonds, so a formally empty shell has one too.", "Energies are from the Fermi level, and states are counted down to −12 eV, or −17 for V 3d. A shell may have gaps between its marks, so its centre is a mean and needn't be a level. Weight in a distant band can pull a mark far out, and the centre too.", "Densities of states are of both spins, and are converged to about 5%, except beside narrow peaks and in dips. Those at the Fermi level are averaged over about 0.1 eV, so beside a steep edge they take in its tail.", "The rest of the states lies in shells that aren't named, such as most elements' outer s, or in no orbital, as between the atoms. Most metals' empty p shells aren't projected on, so their neighbours' counts and shares take in part of that weight.", "These states are calculated without spin–orbit coupling, which would split Pt 5d.", "The remaining notes are on the crystal's structure and ground state.", "r²SCAN puts the magnetic metals Cr, Fe and Co too low in energy beside many of their compounds, so one that has been made can seem unstable, most of all where that element is among its competing phases.", "r²SCAN can give a metal moments that are too large, or that the real one lacks, and can choose the wrong order."], "caution": "The crystal's structure or ground state is in some doubt; see the notes after the results.", "values": {"filled_shells": {"V 3d": {"electrons_per_atom": 3.9, "centre_eV": -2.01, "lower_mark_eV": -5.5, "upper_mark_eV": -0.3}, "Fe 3d": {"electrons_per_atom": 6.5, "centre_eV": -3.23, "lower_mark_eV": -5.6, "upper_mark_eV": -0.7}, "Pt 5d": {"electrons_per_atom": 8.9, "centre_eV": -4.2, "lower_mark_eV": -6.2, "upper_mark_eV": -1.8}}, "states_at_the_fermi_level_per_eV_per_atom": 0.56, "mean_states_per_eV_per_atom_in_ranges_from_the_fermi_level": {"−1.5 to 0 eV": 0.88, "−0.3 to 0 eV": 0.69, "0 to 0.3 eV": 0.51, "0 to 1.5 eV": 0.99}, "shares_at_the_fermi_level_percent": {"V 3d": 46, "Fe 3d": 24, "Pt 5d": 20, "the rest": 9}, "states_at_the_fermi_level_per_eV_per_atom_of_its_element": {"V 3d": 1.04, "Fe 3d": 0.54, "Pt 5d": 0.23}}, "structure": {"cell": {"a": 2.712, "c": 7.587}, "sites": [["V", "1a", 0, 0, 0], ["Fe", "1b", 0, 0, 0.5], ["Pt", "2h", 0.5, 0.5, 0.2464]], "relaxed_in": "r²SCAN", "starting_structure": "a calculated one from the Alexandria database"}, "ground_state": {"method": "r²SCAN", "program": "our DFT code", "energy_above_hull_meV_per_atom": 59, "magnetic_order": "antiferromagnetic"}, "notes_on_the_results": {"notes": ["Within 1.5 eV of the Fermi level the density of states, per eV and atom and averaged over about 0.1 eV, is highest (1.54) at +1.30 eV. Within 1.5 eV of the Fermi level it is lowest (0.50) at +0.15 eV.", "The remaining notes are on the crystal's structure and ground state.", "The crystal lies 59 meV per atom above another structure of this formula, one built by analogy with a form of VNiPt₂, in space group Pmmn."]}, "run_times": {"this_property": ["Our DFT code, r²SCAN single point with density of states (8 atoms, 507 k-points, 2,880-point k-mesh for the density of states, spin-polarised): 19 s on 16 vCPUs (Intel Xeon)."]}}